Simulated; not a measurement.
{"formula": "ZnSnAs2", "space_group": "P-4m2", "property": "electric field gradients and quadrupole couplings", "method": {"name": "r²SCAN+rVV10", "program": "dft", "known_error": "In our tests on 74 crystals, 83 quadrupole couplings of various elements lay typically 10% from the measured ones, and within 25% four times in five, though small ones can be far off."}, "notes": ["The gradients are for atoms at rest. Vzz is the tensor's principal value of largest size. A coupling is the size of eQVzz/h, for the isotope's tabulated quadrupole moment Q (Stone, IAEA, INDC(NDS)-0833, 2021).", "Spin–orbit coupling is left out, which can move the gradients at and beside Sn. In our tests it moved some heavy elements' by next to nothing, and Bi's in Bi₂Se₃ by over half.", "The remaining notes are on the crystal's structure and ground state.", "The ground state's two gaps alone don't show whether spin–orbit coupling has inverted the bands."], "caution": "The crystal's structure or ground state is in some doubt; see the notes after the results.", "values": {"sites": {"Zn": {"Vzz_1e21_V_per_m2": 0.53, "asymmetry": 0.0, "isotope": "67Zn", "quadrupole_coupling_size_MHz": 1.57, "highest_NQR_line_MHz": 0.47}, "Sn": {"Vzz_1e21_V_per_m2": -0.93, "asymmetry": 0.0}, "As": {"Vzz_1e21_V_per_m2": -17.1, "asymmetry": 0.57, "Vzz_axis": "at right angles to c", "isotope": "75As", "quadrupole_coupling_size_MHz": 128, "highest_NQR_line_MHz": 67.6}}}, "structure": {"cell": {"a": 4.143, "c": 5.81}, "sites": [["Zn", "1a", 0, 0, 0], ["Sn", "1c", 0.5, 0.5, 0.5], ["As", "2g", 0, 0.5, 0.2244]], "relaxed_in": "r²SCAN+rVV10", "starting_structure": "a calculated one from the Materials Project"}, "ground_state": {"method": "r²SCAN+rVV10", "program": "dft", "energy_above_hull_meV_per_atom": 0, "magnetic_order": "none"}, "notes_on_the_results": {"notes": ["By Löwdin's projections, As's p orbital along the axis of Vzz holds 1.60 electrons, and the two across it 1.21 each on average. These counts move charge from anions to cations, so they compare only between sites with like neighbours, and to about 0.03 electron. In our tests such counts followed large changes of a gradient, but not always those of about 10%.", "The remaining notes are on the crystal's structure and ground state.", "In r²SCAN+rVV10, a gap as narrow as this crystal's is often half the real one, or less."]}, "run_times": {"this_property": ["r²SCAN+rVV10 single point with electric field gradients (4 atoms, 392 k-points): 8 s on 4 vCPUs (AMD EPYC).", "r²SCAN+rVV10 single point (4 atoms, 392 k-points): 9 s on 4 vCPUs (AMD EPYC).", "Together these used 68 vCPU-seconds."]}}